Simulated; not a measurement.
{"formula": "Bi4SiSe7", "space_group": "P-3m1", "property": "band gap under pressure", "method": {"name": "r²SCAN+rVV10, from cells of slightly less and more volume with the shape and atoms relaxed, at 0 K", "program": "dft", "known_error": "In our tests of r²SCAN on nine mostly stiff crystals without moments, the gap's dE/d ln V was on average 1.0 eV from the measured one and its dE/dP 7 meV per GPa, though a soft crystal's error per GPa can be many times that."}, "notes": ["Its molecules, chains or layers are only weakly bound to one another, so the modulus, and any slope per GPa, is rough.", "The remaining notes are on the crystal's structure and ground state.", "The ground state's two gaps alone don't show whether spin–orbit coupling has inverted the bands.", "Without spin–orbit coupling, the gap in r²SCAN+rVV10 of a compound of Pb, Bi or Po can be far wider than the real one, as it is in PbTe and Bi₂Te₃.", "With spin–orbit coupling a gap in r²SCAN+rVV10 is usually too narrow, unless the bands are inverted, so it needn't be nearer the real one than the gap without."], "caution": "Some of these results are doubtful; see the notes after them.", "values": {"gap_slope_with_pressure_meV_per_GPa": null, "gap_slope_with_log_volume_eV": null, "least_direct_gap_slope_with_log_volume_eV": 4.77, "hydrostatic_bulk_modulus_GPa": 32.9}, "structure": {"cell": {"a": 4.093, "c": 22.798}, "sites": [["Bi", "2d", "1/3", "2/3", 0.152], ["Bi", "2d", "1/3", "2/3", 0.4143], ["Si", "1a", 0, 0, 0], ["Se", "1b", 0, 0, 0.5], ["Se", "2c", 0, 0, 0.2214], ["Se", "2d", "1/3", "2/3", 0.655], ["Se", "2d", "1/3", "2/3", 0.9355]], "relaxed_in": "r²SCAN+rVV10", "starting_structure": "a calculated one from the Alexandria database"}, "ground_state": {"method": "r²SCAN+rVV10", "program": "dft", "energy_above_hull_meV_per_atom": 112, "band_gap_eV": 0.59, "band_gap_with_spin_orbit_eV": 0.1, "magnetic_order": "none"}, "notes_on_the_results": {"notes": ["With 2% less and more volume (steps of 0.02 in ln V), and the shape and atoms relaxed, the pressure changes by +0.74 and −0.57 GPa, which is a bulk modulus of 32.9 GPa. Each 1% of volume changes a by 0.18% and c by 0.64%.", "The r²SCAN+rVV10 gap changes by −93 meV when squeezed and by +26 meV when stretched. Those make no single slope, as the top of the valence bands moves to another k-point when squeezed. The squeezed side alone gives a dE/d ln V of 4.63 eV and the stretched side 1.31, and neither counts as a result.", "The least direct gap changes by −96 meV when squeezed and by +95 meV when stretched, so its dE/d ln V is 4.77 eV and its dE/dP is −145.0 meV per GPa.", "Spin–orbit coupling more than halves the gap in r²SCAN+rVV10, so these values, which leave it out, may be far off."]}, "run_times": {"this_property": ["r²SCAN+rVV10 relaxation in a fixed cell, 7 runs (12 atoms, 144 k-points): from 13 s (3 steps) to 21 s (5 steps) on 16 vCPUs (AMD EPYC), summing to 1.8 min.", "r²SCAN+rVV10 single point with band energies, 3 runs (12 atoms, 144 k-points, bands at 28 k-points): 8 to 13 s each on 16 vCPUs (AMD EPYC), summing to 31 s.", "Together these used 38 vCPU-minutes."]}}